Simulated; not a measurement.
{"material": "Mg₂La on GaN(10-10)", "family": "contacts to nitride semiconductors", "design": {"semiconductor": "GaN", "face": "(10-10)", "contact": "Mg2La"}, "name": "Mg₂La on GaN(10-10)", "semiconductor": "GaN", "semiconductor_face": "(10-10)", "contact": "Mg2La", "contact_structure": "relaxed from COD 2206344", "contact_space_group": "Fd-3m", "spin": "none, so any magnetic order is left out", "terminating_element": null, "segregated_element": null, "method": "Periodic cells of alternating semiconductor and contact, each with two interfaces and its own orientation of the contact, which takes the strain. The learned potential PET-MAD chose each cell's endings and arrangement. Our DFT code then relaxed all but the semiconductor's middle in r²SCAN (with that build's own PAW datasets, at 510 eV). That build's own runs of the bulk crystals set its energies and levels against tables of the crystals' lattices, energies of formation and HSE06 band edges. Those tables and the comparison with measurements were made beforehand, with older builds of our DFT code. The potential searched the cell twice, on slabs with 6 and with 12 Å of the contact, and the first structure was kept unless the second was over 0.02 J/m² lower by that potential. A barrier joins r²SCAN's Fermi level to the bulk's HSE06 band edges through the electrostatic potential in that middle, with spin–orbit coupling in the valence edge. It and the interface energy are means of the cell's two interfaces. The interface energy is against the bulk semiconductor and the strained contact, whose strain energy is the learned potential's, at the chemical potentials given, which are in the middle of any range that is left free, and against the pure element for any added atoms. That with no reservoir has each cell at the potentials that favour it least, of those that the two crystals allow. A relaxation has settled once its forces are under 0.12 eV/Å and the next step promises under 0.03 eV, or once they are under 0.35 eV/Å and two steps have gained under 0.03 eV.", "check_against_measurements": {"summary": "This method failed its comparison with measurements on such contacts. Against published electron barriers of 13 contacts on GaN and AlN, it was 1.16 eV off (root mean square), though studies of n-type and p-type layers differ by more than that among themselves. Within one study, the difference between two contacts was 1.00 eV off, which is worse than the 0.42 eV of predicting none. AlGaN₂, BN, most compounds and interface energies are unchecked. That comparison came before the search was made to favour stoichiometric faces, and a rerun of most of its cases was still worse than predicting none. The calculated gaps of GaN and AlN are 3.15 and 5.61 eV, against a measured 3.43 (Liu et al., MRS Proceedings) and 6.02 (Physical Review B 82, 075208, 2010). So these values are this method's, and aren't known to be a real contact's.", "properties": {}}, "notes": ["every interface is clean and at 0 K; the search lets the outer 3 to 4 Å of each crystal mix, which for a reactive metal can take up most or all of the contact, as that may be only 11 Å thick", "the search is short and can miss the lowest arrangement, and the barriers have no image lowering or band bending", "the k-mesh is shifted to leave out the zone's centre, so states at a band's very edge aren't sampled; a negative barrier means that the Fermi level lies in the band, and its size is rough", "VASP supplied the band edges' small steps from the k-mesh to the true extrema, and the spin–orbit shift", "in choosing the cells, any more or less N than a stoichiometric face has was priced at whichever end of the semiconductor's range of chemical potentials favours it least"], "caution": "Some of these results are doubtful; see the notes after them.", "electron_barrier_eV": 1.07, "hole_barrier_eV": 2.08, "hse06_band_gap_eV": 3.15, "interface_energy_J_per_m2": -0.97, "interface_energy_with_no_reservoir_J_per_m2": -0.33, "values_are": "means over the cells", "cells_without_a_result": 0, "barrier_standard_error_eV": 0.47, "barrier_standard_error_is": "from the difference between a cell's two interfaces", "chemical_potentials_against_the_elements_eV": {"Ga": -0.65, "N": -0.65, "Mg": -0.12, "La": -0.23}, "cells": [{"contact_face": "(111)", "contact_strains_percent": [2.6, -3.5], "area_angstrom2": 33.1, "formula": "Ga31La7Mg8N34", "electron_barrier_eV": 1.07, "hole_barrier_eV": 2.08, "interface_energy_J_per_m2": -0.97, "rough_electron_barriers_at_the_semiconductors_upper_and_lower_faces_from_the_field_in_its_middle_eV": [1.54, 0.6], "k_mesh": [6, 6, 1], "largest_force_eV_per_angstrom": 0.075, "relaxation_settled": true, "thickest_mixed_layer_angstrom": 0.0, "contact_atoms": 15, "contact_atoms_over_3.6_angstrom_from_the_semiconductors": 9, "structure_from_the_learned_potential": {"lattice_angstrom": [[3.188, 5.194, 0.0], [-3.188, 5.194, 0.0], [1.6, -1.048, 35.232]], "species": ["Mg", "Mg", "Mg", "La", "La", "N", "N", "La", "N", "N", "Ga", "Ga", "N", "N", "Ga", "Ga", "Ga", "N", "Ga", "N", "N", "N", "Ga", "Ga", "Ga", "N", "Ga", "N", "Ga", "N", "Ga", "N", "Ga", "N", "Ga", "N", "Ga", "N", "Ga", "N", "Ga", "N", "Ga", "N", "Ga", "N", "Ga", "N", "Ga", "N", "Ga", "N", "Ga", "N", "Ga", "N", "N", "Ga", "N", "Ga", "Ga", "Ga", "N", "N", "N", "N", "Ga", "Ga", "Ga", "N", "N", "La", "Mg", "La", "Mg", "Mg", "Mg", "La", "Mg", "La"], "cartesian_positions_angstrom": [[0.0, 5.522, -15.749], [1.605, 2.906, -15.612], [-1.604, 2.906, -15.611], [-0.004, 0.329, -13.672], [-0.004, 3.703, -12.21], [1.512, 5.516, -12.06], [-1.52, 5.515, -12.058], [-0.005, 7.292, -12.065], [-1.599, 3.176, -10.172], [1.599, 3.175, -10.173], [1.649, 5.15, -10.113], [-1.652, 5.15, -10.111], [-0.001, 5.823, -9.252], [-0.002, 0.613, -9.19], [-0.0, 2.566, -9.192], [0.0, 7.793, -9.12], [-0.0, 5.183, -7.368], [-0.0, 3.225, -7.369], [-0.0, 10.383, -7.328], [-0.0, 8.43, -7.327], [1.587, 5.829, -6.446], [-1.588, 5.829, -6.446], [1.602, 7.784, -6.423], [-1.602, 7.784, -6.423], [1.592, 5.194, -4.589], [1.592, 3.238, -4.602], [-1.592, 5.194, -4.589], [-1.593, 3.238, -4.602], [-0.0, 2.599, -3.682], [-0.0, 0.642, -3.682], [-0.0, 7.792, -3.682], [-0.0, 5.836, -3.682], [-0.0, 0.002, -1.841], [-0.0, 8.433, -1.841], [-0.0, 5.196, -1.841], [-0.0, 3.239, -1.841], [1.594, 2.599, -0.92], [-1.594, 5.836, -0.92], [-1.594, 2.599, -0.92], [1.594, 5.836, -0.92], [-1.594, 5.196, 0.92], [-1.594, 3.239, 0.92], [1.594, 5.196, 0.92], [1.594, 3.239, 0.92], [-0.0, 7.792, 1.841], [-0.0, 5.836, 1.841], [-0.0, 2.599, 1.841], [-0.0, 0.642, 1.841], [-0.0, 5.196, 3.682], [-0.0, 3.239, 3.682], [-0.0, 0.002, 3.682], [-0.0, 8.433, 3.682], [-1.594, 2.598, 4.587], [1.594, 5.836, 4.608], [1.595, 2.601, 4.588], [-1.595, 5.838, 4.607], [-1.594, 3.237, 6.416], [-1.594, 5.191, 6.445], [1.594, 3.248, 6.422], [1.595, 5.203, 6.452], [-0.008, 7.802, 7.334], [0.01, 2.608, 7.335], [-0.003, 5.845, 7.382], [0.003, 0.652, 7.382], [0.017, 8.457, 9.14], [-0.021, 3.262, 9.143], [0.034, 10.402, 9.218], [-0.033, 5.207, 9.219], [1.592, 7.798, 10.019], [1.595, 5.785, 10.215], [-1.595, 5.704, 10.272], [1.596, 2.766, 10.79], [-1.589, 4.515, 11.96], [1.599, 6.2, 12.575], [0.012, 8.838, 14.48], [0.003, 3.646, 14.484], [-1.586, 6.227, 14.517], [1.602, 6.3, 16.417], [1.601, 2.732, 17.027], [-1.592, 4.41, 17.59]]}, "structure_relaxed_in_r2scan": {"lattice_angstrom": [[3.188, 5.194, 0.0], [-3.188, 5.194, 0.0], [1.598, -1.079, 35.273]], "species": ["Mg", "Mg", "Mg", "La", "La", "N", "N", "La", "N", "N", "Ga", "Ga", "N", "N", "Ga", "Ga", "Ga", "N", "Ga", "N", "N", "N", "Ga", "Ga", "Ga", "N", "Ga", "N", "Ga", "N", "Ga", "N", "Ga", "N", "Ga", "N", "Ga", "N", "Ga", "N", "Ga", "N", "Ga", "N", "Ga", "N", "Ga", "N", "Ga", "N", "Ga", "N", "Ga", "N", "Ga", "N", "N", "Ga", "N", "Ga", "Ga", "Ga", "N", "N", "N", "N", "Ga", "Ga", "Ga", "N", "N", "La", "Mg", "La", "Mg", "Mg", "Mg", "La", "Mg", "La"], "cartesian_positions_angstrom": [[-0.0, 5.548, -15.759], [1.595, 2.927, -15.611], [-1.596, 2.927, -15.611], [-0.0, 0.322, -13.73], [-0.0, 3.717, -12.264], [1.516, 5.523, -12.052], [-1.517, 5.523, -12.052], [-0.0, 7.285, -12.112], [-1.6, 3.191, -10.146], [1.6, 3.191, -10.146], [1.646, 5.159, -10.127], [-1.647, 5.159, -10.127], [-0.0, 5.832, -9.236], [-0.0, 0.625, -9.19], [-0.0, 2.578, -9.202], [-0.0, 7.803, -9.131], [-0.0, 5.187, -7.381], [-0.0, 3.231, -7.357], [-0.0, 10.387, -7.342], [-0.0, 8.435, -7.319], [1.588, 5.832, -6.445], [-1.589, 5.832, -6.445], [1.602, 7.788, -6.428], [-1.602, 7.788, -6.428], [1.592, 5.194, -4.598], [1.593, 3.239, -4.598], [-1.592, 5.194, -4.598], [-1.593, 3.239, -4.598], [0.0, 2.599, -3.682], [0.0, 0.642, -3.682], [0.0, 7.792, -3.682], [0.0, 5.836, -3.682], [0.0, 0.002, -1.841], [0.0, 8.433, -1.841], [0.0, 5.196, -1.841], [0.0, 3.239, -1.841], [1.594, 2.599, -0.92], [-1.594, 5.836, -0.92], [-1.594, 2.599, -0.92], [1.594, 5.836, -0.92], [-1.594, 5.196, 0.92], [-1.594, 3.239, 0.92], [1.594, 5.196, 0.92], [1.594, 3.239, 0.92], [0.0, 7.792, 1.841], [0.0, 5.836, 1.841], [0.0, 2.599, 1.841], [0.0, 0.642, 1.841], [0.0, 5.196, 3.682], [0.0, 3.239, 3.682], [0.0, 0.002, 3.682], [0.0, 8.433, 3.682], [-1.594, 2.597, 4.596], [1.594, 5.835, 4.599], [1.594, 2.599, 4.598], [-1.594, 5.836, 4.601], [-1.594, 3.237, 6.416], [-1.594, 5.189, 6.449], [1.594, 3.247, 6.42], [1.594, 5.2, 6.451], [-0.007, 7.799, 7.344], [0.008, 2.605, 7.344], [-0.0, 5.844, 7.369], [0.0, 0.65, 7.369], [0.017, 8.45, 9.141], [-0.016, 3.256, 9.141], [0.027, 10.401, 9.217], [-0.026, 5.207, 9.217], [1.595, 7.828, 10.044], [1.595, 5.787, 10.228], [-1.594, 5.695, 10.243], [1.595, 2.737, 10.798], [-1.592, 4.564, 11.99], [1.596, 6.172, 12.593], [-0.006, 8.841, 14.511], [0.012, 3.647, 14.51], [-1.591, 6.226, 14.499], [1.598, 6.306, 16.443], [1.598, 2.724, 17.05], [-1.591, 4.393, 17.645]]}}], "notes_on_the_results": {"notes": ["in cell 1 the two interfaces together hold much more N than the semiconductor's formula gives, as the search could add and remove atoms; a real contact with less N to draw on could have another barrier", "a negative interface energy may mean that the two crystals gain by reacting, or may come from where a free chemical potential was put in its range. The barrier is that of the arrangements found, and another search could give a different one", "the search could add or remove atoms at the chemical potentials given, as if from a reservoir, and the interface energy includes what that gained; had the two crystals been their only source, with pure elements left over, the same cells would give −0.33 J/m², or less if those elements reacted in turn"]}, "run_times": ["structure search with the learned potential PET-MAD (85 atoms): 431 s on 16 vCPUs (AMD EPYC).", "structure search with the learned potential PET-MAD (80 atoms): 352 s on 16 vCPUs (Intel Xeon).", "r²SCAN relaxation of a contact's cell in our DFT code (80 atoms): 357 s on 16 vCPUs (Intel Xeon).", "r²SCAN single point of a contact's cell in our DFT code (80 atoms): 200 s on 16 vCPUs (Intel Xeon).", "r²SCAN single point of the bulk semiconductor in our DFT code (4 atoms): 3 s on 16 vCPUs (AMD EPYC).", "r²SCAN single points of the bulk references in our DFT code, 4 runs (1 to 6 atoms): 4 to 19 s each on 8 vCPUs (AMD EPYC, Intel Xeon).", "r²SCAN single points of the bulk references in our DFT code, 2 runs (2 to 4 atoms): 5 to 7 s each on 16 vCPUs (AMD EPYC)."]}